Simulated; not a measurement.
{"formula": "Ca4Mg3", "space_group": "P6/mmm", "property": "relaxed structure and formation energy", "method": {"name": "r²SCAN", "program": "dft", "known_error": "On alloys and other crystals with few anions or none in our tests, it missed measured formation enthalpies by 0.05 eV per atom and volumes by 1.5% on average. Its competing phases and elements may have used any of our builds. Put on one zero, their energies agreed within 0.13 meV per atom in nine of ten, but about one magnetic run in fifty ended in another state."}, "notes": ["A learned potential took the relaxation's first steps, and DFT finished it. No distortion of lower symmetry was looked for, except any that an order of spins or orbitals brings, so the crystal may be unstable against one.", "The hull is built from a list of measured and predicted phases of these elements, in the same method. Most of those were relaxed by a learned potential and then loosely by DFT, which in a few left the potential's cell as it was.", "The states at the Fermi level are averaged over about 0.1 eV.", "A label such as Ca1 counts that element's sites, in the structure's order.", "The formation energy is relative to fcc Ca and hcp Mg."], "values": {"formation_energy_eV_per_atom": -0.027, "energy_above_hull_meV_per_atom": 58, "cohesive_energy_eV_per_atom": 1.95, "band_gap_eV": 0.0, "states_at_fermi_level_per_eV_per_atom": 0.84, "unenhanced_sommerfeld_coefficient_mJ_per_K2_per_mol_of_atoms": 1.97, "density_g_per_cm3": 1.65, "volume_Å3_per_atom": 33.59, "magnetic_order": "none", "dimensions_of_bonding": 3, "is_polar": false, "nearest_neighbours_Å": {"Mg–Mg": 3.18, "Ca–Ca": 3.3}, "neighbours": {"Ca1": "9 Ca (3 at 3.67 and 6 at 4.05 Å) and 6 Mg at 3.82 Å", "Ca2": "8 Ca (1 at 3.30, 1 at 3.41 and 6 at 4.05 Å) and 6 Mg at 3.58 Å", "Mg": "4 Mg at 3.18 Å and 8 Ca (4 at 3.58 and 4 at 3.82 Å) [icosahedron]"}, "lowest_mixture_of_other_formulas": [{"formula": "CaMg2", "space_group": "P6_3/mmc", "share_of_atoms": 0.643, "formation_energy_eV_per_atom": -0.131, "structure_is_from": "the Materials Project"}, {"formula": "Ca", "share_of_atoms": 0.357}], "energy_above_that_mixture_meV_per_atom": 58}, "structure": {"cell": {"a": 6.362, "c": 6.707}, "sites": [["Ca", "2c", "1/3", "2/3", 0], ["Ca", "2e", 0, 0, 0.2542], ["Mg", "3g", 0.5, 0, 0.5]], "relaxed_in": "r²SCAN", "before_relaxation": {"source": "a calculated one from the Alexandria database", "space_group": "P6/mmm", "cell": {"a": 6.347, "c": 6.666}, "sites": [["Ca", "2c", "1/3", "2/3", 0], ["Ca", "2e", 0, 0, 0.2545], ["Mg", "3g", 0.5, 0, 0.5]]}}, "notes_on_the_results": {"notes": ["Another structure of this formula, one from Alexandria in space group R-3, lies 23 meV per atom below the crystal. That structure has a formation energy of −0.050 eV per atom and 33.1 Å³ per atom, and is listed with 14 atoms in its primitive cell. On its own mesh of k-points, that structure's gap is zero in r²SCAN.", "No lower state came from starting with parallel or opposed spins. The first, coarse run had moments, which died in the relaxation."]}, "run_times": {"relaxation_and_ground_state": ["The learned potential PET-MAD, first guess at the structure, which DFT may not use (7 atoms): 7 s on 4 vCPUs (AMD EPYC).", "r²SCAN single point, 8 runs: from 9 s (7 atoms, 6×6×6 k-mesh, light settings) to 31 s (7 atoms, 6×6×6 k-mesh, spin-polarised, light settings) on 4 vCPUs (Intel Xeon), summing to 2.5 min.", "r²SCAN single point (14 atoms, 108 k-points, spin-polarised, light settings): 11 s on 16 vCPUs (Intel Xeon).", "r²SCAN relaxation, 3 runs (7 atoms): from 11 s (8×8×8 k-mesh, 5 steps) to 15 s (6×6×6 k-mesh, spin-polarised, 4 steps) on 16 vCPUs (Intel Xeon), summing to 39 s.", "r²SCAN single point with band energies (7 atoms, 6×6×6 k-mesh, bands at 116 k-points): 16 s on 4 vCPUs (Intel Xeon).", "Together these used 25 vCPU-minutes."]}}